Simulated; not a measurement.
{"formula": "BaCeI2Br2", "space_group": "C2/c", "property": "electric field gradients and quadrupole couplings", "method": {"name": "r²SCAN+U (U = 1 eV on Ce)", "program": "dft", "known_error": "In our tests on 74 crystals, none a known magnet or with a U, 83 quadrupole couplings lay typically 10% from the measured ones, but small ones can be far off, and in four salts with nearly degenerate d orbitals Fe's Mössbauer splittings were mostly 1.6 to 3 times too large."}, "notes": ["The gradients are for atoms at rest. Vzz is the tensor's principal value of largest size. A coupling is the size of eQVzz/h, for the isotope's tabulated quadrupole moment Q (Stone, IAEA, INDC(NDS)-0833, 2021).", "Spin–orbit coupling is left out, which can move the gradients at and beside Ce and I. In our tests it moved some heavy elements' by next to nothing, and Bi's in Bi₂Se₃ by over half.", "The gradients are those of the magnetic state, whose order, uneven filling of the orbitals or slight distortion can give a site a gradient or an asymmetry that the structure's symmetry forbids. Where it makes a site's atoms differ, the largest is given. An NQR line leaves out the hyperfine field of that order, which would split it.", "The remaining notes are on the crystal's structure and ground state.", "In our tests on UO₂, CeO₂ and CeF₃, the gap in r²SCAN+U was about 1 to 3 eV too narrow (against the measured gaps in Chen and Kaltsoyannis, J. Phys. Chem. C 126, 11426, 2022; Lukens et al., Chemical Science, 2023; and Itoh et al., Journal of Luminescence, 2009).", "r²SCAN+U can choose the wrong magnetic order, or give one to a crystal that really has none."], "caution": "Some of these results are doubtful; see the notes after them.", "structure": {"cell": {"a": 10.246, "b": 14.973, "c": 7.297, "beta": 124.58}, "sites": [["Ba", "4e", 0, 0.1259, 0.25], ["Ce", "4e", 0, 0.5002, 0.25], ["I", "8f", 0.1169, 0.3211, 0.5955], ["Br", "8f", 0.2064, 0.0535, 0.7673]], "relaxed_in": "r²SCAN+U (U = 1 eV on Ce)", "starting_structure": "a calculated one, made by putting other elements into a structure from the Materials Project or the Crystallography Open Database and relaxing it with the learned potential PET-OMat"}, "values": {"sites": {"Ba": {"Vzz_1e21_V_per_m2": 3.63, "asymmetry": 0.93, "isotope": "137Ba", "quadrupole_coupling_size_MHz": 20.7, "highest_NQR_line_MHz": 11.8}, "Ce": {"Vzz_1e21_V_per_m2": null}, "I": {"Vzz_1e21_V_per_m2": 9.0, "asymmetry": 0.28, "isotope": "127I", "quadrupole_coupling_size_MHz": 150, "highest_NQR_line_MHz": 44.3}, "Br": {"Vzz_1e21_V_per_m2": -8.69, "asymmetry": 0.4, "Vzz_axis": "at 89° to its shortest bond (to Ce)", "isotope": "79Br", "quadrupole_coupling_size_MHz": 64.8, "highest_NQR_line_MHz": 33.3}}}, "ground_state": {"method": "r²SCAN+U", "program": "dft", "energy_above_hull_meV_per_atom": 2, "magnetic_order": "antiferromagnetic"}, "notes_on_the_results": {"notes": ["In 10²¹ V/m², Vzz comes out as +4.13 (asymmetry 0.50) at Ce. That isn't given as a value, since the f shell may be partly filled, and this calculation can't be relied on for which of its orbitals are filled.", "By Löwdin's projections, Br's p orbital along the axis of Vzz holds 1.87 electrons, and the two across it 1.78 each on average. These counts move charge from anions to cations, so they compare only between sites with like neighbours, and to about 0.03 electron. In our tests an imbalance of under 0.2 electron followed the gradient poorly.", "Where the asymmetry is near 1, Vzz's sign and axis say little.", "The remaining notes are on the crystal's structure and ground state.", "One compound that might be among its lowest competing phases, Ba₉Ce₆Br₃₄ (structure by analogy, space group I4/m, with 49 atoms in its primitive cell), went uncalculated, so the energy above the hull may be too low.", "The electrons with a U may settle in several states, and this is the lowest that a search found in this cell.", "The ground state's band edges weren't searched for again with spin–orbit coupling, so its gap with that may be too wide."]}, "run_times": {"this_property": ["r²SCAN+U single point with electric field gradients (24 atoms, 224 k-points, spin-polarised): 8.3 min on 32 vCPUs (Intel Xeon).", "r²SCAN+U single point with electric field gradients (24 atoms, 120 k-points, spin-polarised): 5.3 min on 16 vCPUs (AMD EPYC).", "r²SCAN+U single point (24 atoms, 144 k-points, spin-polarised): 9.3 min on 32 vCPUs (Intel Xeon).", "Together these used 11 vCPU-hours."]}}